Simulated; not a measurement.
{"material": "amorphous Sb₃₆Ge₂₂S₄₂", "nominal_atomic_percent": {"Ge": 22.0, "S": 42.0, "Sb": 36.0}, "how_its_cells_were_made": "A learned potential (a NEP) cooled 6 melts of about 100 atoms (starting temperature 1200 K) at 0.7 K/ps, under 0.3 GPa, and another, PET-MAD, annealed them. VASP, in r²SCAN+rVV10 without spin, then relaxed each glass's atoms and volume at 0 K. The melts were cooled under a load, which was chosen to bring six trial glasses near their measured densities. So fast a quench leaves more disorder than a real glass has, and the composition may really crystallise or unmix.", "cell": "Number 5 of 6. One cell's values scatter about the glass's.", "atoms_in_the_cell": {"Ge": 22, "S": 42, "Sb": 36}, "structure": {"method": "A learned potential's quench, last relaxed in r²SCAN+rVV10 by our DFT code.", "cubic_cell_side_angstrom": 14.007, "positions_angstrom": {"Ge": [[13.52, 0.93, 2.88], [11.19, 6.51, 12.01], [10.06, 5.29, 6.33], [10.88, 6.8, 0.45], [2.08, 6.16, 7.59], [1.4, 8.82, 5.27], [3.82, 10.23, 0.23], [10.13, 0.74, 2.41], [12.94, 7.92, 11.06], [5.14, 6.85, 13.24], [13.64, 11.0, 13.39], [5.66, 10.83, 6.88], [2.98, 0.62, 3.08], [3.22, 11.07, 3.24], [2.42, 8.35, 11.72], [10.37, 10.37, 9.81], [7.08, 7.84, 0.47], [8.16, 8.06, 7.14], [8.94, 12.02, 6.94], [7.68, 3.04, 3.49], [6.87, 2.95, 9.64], [13.41, 3.78, 1.11]], "S": [[5.97, 0.99, 8.59], [13.31, 8.6, 6.06], [11.39, 10.68, 13.05], [5.02, 5.64, 2.5], [3.98, 10.78, 8.69], [9.93, 2.75, 3.31], [4.42, 12.94, 3.58], [11.78, 13.63, 3.45], [12.67, 9.33, 2.65], [3.11, 10.66, 11.99], [7.12, 2.9, 5.69], [1.1, 0.2, 4.27], [7.99, 5.8, 7.06], [10.2, 5.96, 4.21], [5.05, 13.09, 13.76], [4.18, 2.23, 4.06], [8.8, 8.4, 9.38], [8.52, 8.92, 13.07], [0.07, 0.64, 0.71], [1.6, 7.53, 3.46], [13.16, 6.24, 1.07], [8.36, 11.19, 4.96], [4.05, 4.81, 10.35], [12.51, 9.43, 9.54], [7.58, 5.62, 11.55], [11.52, 6.39, 7.61], [2.67, 8.24, 6.97], [7.38, 11.53, 8.43], [0.28, 8.75, 12.71], [2.03, 11.19, 1.38], [10.88, 11.2, 7.63], [9.13, 2.39, 10.06], [10.86, 0.96, 0.28], [3.17, 7.78, 13.92], [8.25, 13.59, 2.48], [6.0, 8.47, 7.02], [1.81, 10.97, 4.98], [13.16, 3.07, 3.32], [10.66, 3.22, 6.63], [9.16, 0.2, 6.61], [5.84, 2.28, 11.82], [4.47, 9.22, 3.22]], "Sb": [[2.66, 2.64, 7.07], [6.78, 9.75, 2.42], [6.59, 1.26, 1.66], [6.63, 11.07, 13.75], [11.99, 3.93, 11.56], [0.84, 4.25, 11.78], [12.57, 4.13, 8.04], [13.29, 0.98, 8.32], [0.01, 12.33, 10.89], [10.86, 3.45, 0.17], [13.17, 7.05, 3.5], [8.52, 13.29, 12.5], [1.5, 2.22, 9.7], [3.13, 4.47, 3.66], [5.75, 13.41, 11.37], [2.21, 4.09, 0.85], [12.26, 0.57, 10.99], [6.74, 0.57, 6.3], [7.92, 2.03, 13.13], [2.45, 1.22, 0.51], [0.34, 6.11, 9.69], [7.65, 5.73, 3.59], [11.91, 10.29, 4.89], [5.58, 6.77, 10.6], [4.37, 4.85, 7.92], [10.31, 9.42, 0.86], [0.68, 4.51, 6.01], [9.3, 8.88, 4.78], [5.43, 10.45, 10.98], [9.47, 6.04, 9.98], [9.58, 13.99, 9.94], [8.27, 5.46, 0.8], [5.31, 4.38, 0.34], [2.56, 13.84, 10.96], [3.03, 13.02, 8.18], [0.26, 12.23, 8.03]]}}, "density": {"method": "The volume that VASP's r²SCAN+rVV10 gave after the learned potential's quench.", "known_error": "It was about 4% under the measured density in 32 chalcogenide glasses and films.", "g_per_cm3": 4.43}, "thermal_conductivity": {"method": "Calculated by the harmonic theory of Allen and Feldman, in r²SCAN+rVV10 without spin, by our plane-wave PAW DFT code. That relaxed the cell's atoms again at its volume, to 0.003 eV/Å, and found its force constants by perturbation theory, at 300 eV and Γ. They were interpolated to 4×4×4 wavevectors. The long-ranged forces of the Born charges are left out in this cell, where the filled and empty levels at that k-point, which may be a defect's, lie within 0.5 eV, and the levels there are smeared by 0.05 eV. A mode's diffusivity sums its couplings to the others by the heat flux, and we gave that sum's delta function a Gaussian's standard deviation of 0.47 meV, which is four spacings of the lower half of the modes. The modes have Bose–Einstein statistics, and the structure is frozen at every temperature. Anharmonicity, the long free paths of sound waves, any electrons' heat and a film's interfaces are left out.", "known_error": "It usually reads low, and it failed its check on changes. For about 35 chalcogenide glasses and films at room temperature, it gave a median of about 0.75 of the measured value, and 0.6 to 1.15 for eight in ten. Most bulk selenides read about 0.7, as did Ge₂Sb₂Te₅, the best-measured film, while one laboratory's films and two Te-rich glasses mostly read high. It followed the changes among bulk Ge–Ga–Se glasses, but among like tellurides it did worse than assuming none. Other temperatures are unchecked, and many such glasses soften or crystallise below 600 K.", "cautions": ["Some of these results are doubtful; see the notes after them."], "at_300_k_w_per_m_k": 0.189, "along_x_y_and_z_at_300_k_w_per_m_k": [0.226, 0.178, 0.164], "by_temperature_w_per_m_k": {"100 K": 0.168, "150 K": 0.18, "200 K": 0.185, "250 K": 0.188, "300 K": 0.189, "400 K": 0.191, "500 K": 0.192, "600 K": 0.192}, "notes_on_the_results": {"cautions": ["In this cell, some interpolated modes away from Γ are imaginary, and are left out."]}}, "run_times": ["r²SCAN+rVV10 relaxation, perturbation theory and Allen–Feldman sums in our DFT code (100 atoms): 962 s on 16 vCPUs (AMD EPYC)."]}